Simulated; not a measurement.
{"formula": "Cs3NaU3Se8", "space_group": "R-3m", "property": "relaxed structure and formation energy", "method": {"name": "r²SCAN+rVV10", "program": "dft", "known_error": "On compounds of Pa to Cm in our tests, with or without rVV10, it missed over 50 measured formation enthalpies by 0.07 to 0.08 eV per atom and 147 volumes by 2.2% on average. Its competing phases and elements may have used any of our builds. Put on one zero, their energies agreed within 0.13 meV per atom in nine of ten, but about one magnetic run in fifty ended in another state."}, "notes": ["A learned potential took the relaxation's first steps, and DFT finished it. No distortion of lower symmetry was looked for, except any that an order of spins or orbitals brings, so the crystal may be unstable against one.", "The values with spin–orbit coupling rest on a further run, with no atom moved and the spins started along c. All the others leave it out. With Pa to Cm we haven't tested the coupling's effect on the formation energy against measurement, and it can differ much between functionals and between programs.", "The hull is built from a list of measured and predicted phases of these elements, in the same method. Most of those were relaxed by a learned potential and then loosely by DFT, which in a few left the potential's cell as it was.", "In our tests the cohesive energies of Th to Cm missed by up to 1 eV per atom.", "A label such as Se1 counts that element's sites, in the structure's order.", "The formation energy is relative to bcc Cs, bcc Na, α-U and trigonal Se.", "Our list of phases has no other structure of this formula, so none was compared.", "A partly filled 5f shell has several states in r²SCAN, and a calculation can end in one that is up to 0.1 eV per atom above the lowest, with another gap and another ranking of the magnetic orders.", "The moments on uranium are the spins alone, without the orbital moment, which opposes the spin and is usually as large or larger. The real moments on uranium, and their order, may be quite different, or they may vanish.", "Uranium has no stable isotope, so this crystal is radioactive.", "r²SCAN+rVV10 can choose the wrong magnetic order, or give one to a crystal that really has none."], "caution": "Some of these results are doubtful; see the notes after them.", "structure": {"cell": {"a": 8.464, "c": 24.908}, "sites": [["Cs", "9d", 0.5, 0, 0.5], ["Na", "3a", 0, 0, 0], ["U", "9e", 0.5, 0, 0], ["Se", "6c", 0, 0, 0.2706], ["Se", "18h", 0.1558, 0.8442, 0.6051]], "relaxed_in": "r²SCAN+rVV10", "before_relaxation": {"source": "a calculated one from the Alexandria database", "space_group": "R-3m", "cell": {"a": 8.512, "c": 25.209}, "sites": [["Cs", "9d", 0.5, 0, 0.5], ["Na", "3a", 0, 0, 0], ["U", "9e", 0.5, 0, 0], ["Se", "6c", 0, 0, 0.2714], ["Se", "18h", 0.1548, 0.8452, 0.6058]]}}, "values": {"formation_energy_eV_per_atom": -1.562, "energy_above_hull_meV_per_atom": 17, "cohesive_energy_eV_per_atom": 4.44, "band_gap_eV": 0.51, "gap_is_direct": false, "least_direct_gap_eV": 0.6, "density_g_per_cm3": 5.7, "volume_Å3_per_atom": 34.34, "magnetic_order": "ferromagnetic", "kind_of_order_is_decided_in_this_method": false, "net_moment_μB_per_formula_unit": 6.0, "formation_energy_with_spin_orbit_eV_per_atom": -1.564, "band_gap_with_spin_orbit_eV": 0.41, "dimensions_of_bonding": 3, "is_polar": false, "nearest_neighbours_Å": {"U–Se": 2.82, "Na–Se": 3.02, "Cs–Se": 3.56}, "neighbours": {"Cs": "6 Se (2 at 3.56 and 4 at 3.64 Å)", "Na": "6 Se at 3.02 Å [NaSe₆ octahedron, angles 83 to 97°]", "U": "6 Se (4 at 2.82 and 2 at 2.90 Å) [USe₆ octahedron, angles 85 to 95°]", "Se1": "3 U at 2.90 Å and 3 Cs at 3.56 Å", "Se2": "2 U at 2.82 Å, 1 Na at 3.02 Å and 2 Cs at 3.64 Å"}, "lowest_mixture_of_other_formulas": [{"formula": "Cs2U2Se5", "space_group": "Cmce", "share_of_atoms": 0.6, "formation_energy_eV_per_atom": -1.59, "structure_is_from": "Alexandria"}, {"formula": "Cs3NaU2Se6", "space_group": "C2/m", "share_of_atoms": 0.267, "formation_energy_eV_per_atom": -1.583, "structure_is_from": "Alexandria"}, {"formula": "Na2USe3", "space_group": "C2/m", "share_of_atoms": 0.133, "formation_energy_eV_per_atom": -1.519, "structure_is_by_analogy": true}], "energy_above_that_mixture_meV_per_atom": 17}, "notes_on_the_results": {"notes": ["Another state ties with parallel spins, which are shown by convention.", "Through its 6 Se, Na shares edges with 6 U. Through its 6 Se, U shares edges with 2 Na and 4 U. That count leaves out Cs.", "The magnetic order is undecided, since the lowest states are too close to rank with confidence.", "The band gap is indirect, from Γ to a point near k = (0.32, 0.32, 0). Both edges of the gap belong to the majority spin. The least direct gap within one spin lies at a point near k = (0.35, 0.34, 0.14). r²SCAN puts the filled 5f levels of uranium too high and the empty ones too low, so the real gap may be much wider than r²SCAN's. Here k is in the reciprocal axes of the conventional cell.", "Spin–orbit coupling changes the gap by at most a third, and on average narrows the direct gaps by under a third of the least one, so the bands are taken not to be inverted by it."]}, "run_times": {"relaxation_and_ground_state": ["The learned potential PET-OMat, first guess at the structure, which DFT may not use (15 atoms): 7 s on 4 vCPUs (AMD EPYC).", "r²SCAN+rVV10 single point, 5 runs (15 atoms): from 24 s (25 k-points, spin-polarised, light settings) to 46 s (25 k-points, spin-polarised) on 4 vCPUs (Intel Xeon), summing to 2.9 min.", "r²SCAN+rVV10 single point, 10 runs (spin-polarised): from 12 s (30 atoms, 16 k-points, light settings) to 1.7 min (60 atoms, 16 k-points, light settings) on 16 vCPUs (Intel Xeon), summing to 6.5 min.", "r²SCAN+rVV10 relaxation (15 atoms, 50 k-points, spin-polarised, 5 steps): 3.8 min on 16 vCPUs (Intel Xeon).", "r²SCAN+rVV10 single point with band energies, 4 runs (15 atoms, spin-polarised): from 30 s (98 k-points, bands at 26 k-points) to 59 s (98 k-points, bands at 50 k-points) on 16 vCPUs (Intel Xeon), summing to 2.9 min.", "r²SCAN+rVV10+SOC single point with band energies, 2 runs (15 atoms, 25 k-points): 35 s (with a search for the band edges over many further k-points) and 45 s (bands at 14 k-points) on 16 vCPUs (Intel Xeon).", "Together these used 4.1 vCPU-hours."]}}